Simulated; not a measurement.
{"material": "amorphous SiO₂/largely crystalline HfO₂ with an oxide layer of 75% Ta and 25% Lu", "family": "dipole layers between amorphous silica and largely crystalline hafnia", "design": {"dopant": "Lu", "codopant": "Ta", "share": 75}, "added_cations_1e14_per_cm2": {"Lu": 1.81, "Ta": 5.44}, "method": "Learned potentials made this structure. NEP89 quenched the two films, and PET-MAD relaxed them, and then, with every mass set to 25 u, melted the middle of the stack at 5000 K, held it at 3200 K for 4.5 ps, cooled it to 1400 K in 9 ps and then to 100 K, and relaxed it. r²SCAN at 500 eV (PAW, Γ point, dipole correction) then relaxed it for up to 12 steps, towards 0.12 eV/Å. Atoms tagged 0 stayed where the potentials put them, and those tagged 2 moved as one body. The undoped stacks' and crystalline oxides' values were calculated beforehand in the DFT code, with the same PAW files. A threshold shift is the vacuum step of a blank, which is the same stack with a layer of HfO₂, less this stack's.", "check_against_measurements": "This method missed its check: for six elements, differences between mean shifts were 0.32 V off, where 0.25 was allowed and predicting no change gives 0.44. That supports a large change's direction, and not its size. The other quantities are unchecked. No measured shift was compared for Lu.", "limits": "There is no silicon channel, gate metal or fixed charge, and the layer was put at the interface by hand. The potentials have no explicit long-range electrostatics. PET-MAD's energies favour large dipoles more than r²SCAN's do, so it probably exaggerates differences between layers. The slab's free faces can set its gap. The melt's height is fixed by an assumed volume for each oxide, which the added thickness mostly repeats.", "note": "This is one small glass. Its step scatters from glass to glass by 0.6 to 1.2 V, depending on the layer, so only the mean of many is a prediction. A state's shares are as the DFT code divides it among the atoms, and another division would give other shares.", "zero_of_the_shifts": "The blank only adds HfO₂ to HfO₂, which should shift nothing, yet its vacuum step lies 0.26 ± 0.05 V from that of the stack with no layer, for an unknown cause. So the zero of these shifts is unsure by about that much, and those from the blank were mostly more negative than the measured ones.", "threshold_shift_of_all_cells_V": {"mean": 0.035, "standard_error": 0.078, "cells": 127, "mean_from_the_stack_with_no_layer": 0.296}, "r2SCAN": {"vacuum_step_hafnia_less_silica_eV": -0.653, "slab_gap_eV": 3.752, "highest_filled_state_shares": {"O": 0.95, "Si": 0.0, "Hf": 0.04, "Ta": 0.0, "Lu": 0.0}, "lowest_empty_state_shares": {"O": 0.34, "Si": 0.01, "Hf": 0.02, "Ta": 0.63, "Lu": 0.0}, "threshold_shift_V": -0.686, "largest_force_left_eV_per_angstrom": 0.444, "dopants": {"Lu": {"effective_coordination_number": 3.82, "oxygen_bond_angstrom": 2.099, "share_of_its_oxygens_on_Si": 0.88, "share_of_its_oxygens_on_Hf": 0.0}, "Ta": {"effective_coordination_number": 4.77, "oxygen_bond_angstrom": 1.923, "share_of_its_oxygens_on_Si": 0.39, "share_of_its_oxygens_on_Hf": 0.35}}, "Si_O_Si_bridges": 41, "oxygens_on_one_Si": 14, "O_O_bonds": 0}, "structure_from_the_learned_potentials": {"cell_angstrom": [10.5, 10.5, 30.0], "elements": "O Si O O O O Si O O O Si O O O Si O O Si O Si O Si O O O Si O Si Si O Si Si O O O O Si O O O O O Si O O O O O Si Si Si Si O O O O O O O O Si O O Si Si Si O O Si O Si O Hf O O O Hf Hf Hf O O O Hf Hf O O O Hf Hf O O Hf O O O O Hf O O Hf Hf Hf O O O O O O Hf O Hf O O O O O Hf O Hf Hf O Hf O Hf O O O O O O Hf O Hf O O O O O Hf Hf O O O O O O Ta Ta O O Ta O O O O O O O O O Ta O Ta O O Lu O O Ta Lu", "tags": "10101111011001011011101010001011110111000010000100101010010000010110110022222221112212211212111112211222112221112121212121212121221122121211121111111111111111111111111111", "positions_angstrom": [[8.969, 7.826, 12.45], [9.276, 6.598, 9.006], [2.661, 10.429, 11.42], [2.996, 5.014, 5.289], [7.916, 3.29, 10.66], [6.59, 7.376, 11.278], [9.613, 9.083, 13.2], [9.229, 1.126, 10.94], [1.563, 6.036, 7.02], [8.772, 6.216, 10.434], [3.617, 10.161, 12.743], [9.256, 2.443, 7.574], [2.486, 1.594, 9.014], [2.069, 8.134, 16.353], [8.118, 1.306, 7.463], [6.704, 0.98, 11.423], [3.682, 5.029, 12.663], [5.619, 5.34, 8.56], [4.44, 1.618, 10.586], [3.241, 0.667, 10.1], [8.621, 3.139, 13.263], [3.418, 9.474, 7.543], [0.121, 1.77, 13.45], [8.483, 7.932, 8.488], [1.383, 0.674, 18.957], [4.455, 5.193, 5.992], [5.246, 6.572, 5.63], [1.819, 4.564, 6.356], [8.004, 0.233, 15.162], [4.248, 5.209, 7.65], [0.011, 1.114, 11.979], [0.99, 3.505, 10.469], [10.29, 4.185, 11.38], [1.09, 1.981, 11.076], [0.328, 7.123, 8.952], [7.958, 5.338, 12.521], [7.791, 1.664, 10.441], [3.264, 6.829, 10.748], [0.644, 3.569, 8.861], [4.739, 2.2, 7.706], [10.146, 8.079, 6.578], [4.772, 8.794, 6.967], [7.97, 6.787, 11.724], [6.522, 4.073, 8.041], [7.016, 1.912, 6.429], [3.622, 9.763, 9.146], [6.17, 6.789, 8.088], [5.75, 3.149, 12.554], [5.922, 2.996, 6.95], [5.887, 7.631, 6.714], [5.359, 1.757, 11.952], [8.675, 8.676, 7.062], [6.491, 0.64, 18.521], [8.685, 10.321, 7.111], [2.426, 4.252, 10.57], [0.257, 4.085, 6.253], [2.465, 3.141, 6.878], [0.02, 8.498, 14.434], [2.119, 8.528, 7.396], [7.323, 1.287, 8.877], [10.026, 3.853, 7.707], [3.101, 0.407, 6.81], [5.366, 3.873, 5.69], [3.909, 5.466, 14.228], [0.922, 7.451, 7.459], [8.738, 4.011, 11.886], [5.392, 5.212, 14.698], [9.201, 5.213, 8.107], [3.589, 5.296, 11.042], [5.039, 5.152, 10.089], [3.167, 1.871, 7.558], [7.318, 8.254, 6.224], [9.69, 2.465, 23.181], [8.335, 9.469, 24.642], [3.085, 5.965, 24.652], [8.335, 5.965, 24.643], [9.703, 5.964, 23.175], [7.034, 4.213, 24.281], [9.703, 9.466, 23.173], [9.414, 5.954, 21.029], [10.339, 9.35, 17.267], [9.545, 4.214, 19.103], [1.788, 7.715, 24.282], [7.04, 7.716, 24.273], [1.628, 5.907, 20.777], [8.277, 0.729, 22.691], [5.885, 2.467, 24.71], [0.178, 2.402, 19.015], [8.098, 7.779, 20.55], [3.027, 4.208, 22.7], [0.413, 6.121, 17.025], [1.78, 0.717, 24.289], [1.583, 2.593, 20.522], [5.186, 2.473, 17.175], [4.351, 7.731, 19.132], [6.921, 6.145, 20.562], [5.364, 9.51, 19.484], [0.633, 2.465, 24.711], [5.556, 4.213, 22.897], [5.371, 2.519, 19.305], [2.802, 4.246, 20.554], [4.451, 5.966, 23.179], [0.307, 4.213, 22.898], [5.895, 5.97, 24.701], [9.46, 9.484, 20.99], [9.415, 2.466, 21.001], [3.039, 7.718, 22.697], [5.555, 0.719, 22.897], [4.438, 2.467, 23.188], [1.687, 9.487, 20.827], [2.689, 0.77, 20.573], [4.163, 5.945, 21.018], [5.896, 9.464, 24.703], [4.306, 10.213, 16.446], [5.566, 7.717, 22.885], [4.12, 2.525, 21.02], [7.034, 0.718, 24.28], [6.864, 2.283, 20.706], [4.45, 9.467, 23.181], [0.245, 9.478, 19.314], [3.076, 2.468, 24.67], [2.823, 7.706, 20.57], [8.278, 4.206, 22.692], [8.12, 4.179, 20.544], [0.644, 5.969, 24.705], [1.427, 7.74, 19.074], [3.084, 9.468, 24.653], [4.161, 4.234, 19.062], [0.307, 0.72, 22.898], [3.026, 0.729, 22.702], [5.447, 5.815, 19.232], [4.161, 9.426, 21.094], [1.782, 4.212, 24.288], [8.327, 2.467, 24.66], [6.896, 9.548, 20.785], [0.317, 7.716, 22.888], [9.378, 0.805, 19.029], [8.29, 7.718, 22.688], [8.13, 0.753, 20.587], [0.213, 6.003, 19.323], [6.892, 8.321, 18.604], [0.643, 9.463, 24.704], [5.37, 8.021, 15.796], [8.324, 3.568, 15.722], [6.665, 4.117, 19.142], [7.271, 9.808, 16.297], [3.542, 8.575, 15.371], [9.778, 2.78, 14.962], [2.934, 4.771, 15.464], [9.29, 1.019, 15.674], [1.373, 4.519, 16.499], [4.161, 0.682, 19.219], [4.476, 0.987, 13.092], [1.581, 4.422, 18.543], [6.727, 1.332, 15.064], [9.433, 7.632, 19.091], [3.437, 7.026, 14.314], [4.628, 9.002, 12.372], [6.262, 6.089, 17.405], [8.353, 9.924, 13.818], [5.763, 0.808, 16.712], [2.817, 9.766, 14.095], [6.92, 7.696, 16.802], [0.379, 4.398, 14.906], [8.647, 7.374, 16.101], [6.713, 3.704, 14.309], [0.496, 2.804, 16.838], [0.068, 9.993, 12.265], [0.037, 7.922, 16.217], [4.82, 8.116, 10.599]]}, "structure_after_r2SCAN": {"cell_angstrom": [10.5, 10.5, 30.0], "elements": "O Si O O O O Si O O O Si O O O Si O O Si O Si O Si O O O Si O Si Si O Si Si O O O O Si O O O O O Si O O O O O Si Si Si Si O O O O O O O O Si O O Si Si Si O O Si O Si O Hf O O O Hf Hf Hf O O O Hf Hf O O O Hf Hf O O Hf O O O O Hf O O Hf Hf Hf O O O O O O Hf O Hf O O O O O Hf O Hf Hf O Hf O Hf O O O O O O Hf O Hf O O O O O Hf Hf O O O O O O Ta Ta O O Ta O O O O O O O O O Ta O Ta O O Lu O O Ta Lu", "tags": "10101111011001011011101010001011110111000010000100101010010000010110110022222221112212211212111112211222112221112121212121212121221122121211121111111111111111111111111111", "positions_angstrom": [[9.078, 7.838, 12.232], [9.276, 6.598, 9.006], [2.832, 10.425, 11.43], [2.996, 5.014, 5.289], [7.964, 3.332, 10.565], [6.545, 7.442, 11.456], [9.8, 9.067, 12.963], [9.282, 1.164, 10.824], [1.563, 6.036, 7.02], [8.594, 6.186, 10.351], [3.604, 10.405, 12.888], [9.256, 2.443, 7.574], [2.486, 1.594, 9.014], [2.306, 8.12, 16.034], [8.118, 1.306, 7.463], [6.754, 1.023, 11.417], [3.678, 4.902, 12.568], [5.619, 5.34, 8.56], [4.514, 1.631, 10.502], [3.296, 0.684, 10.064], [8.652, 3.1, 13.114], [3.418, 9.474, 7.543], [0.184, 1.725, 13.325], [8.483, 7.932, 8.488], [1.306, 0.861, 18.541], [4.455, 5.193, 5.992], [5.246, 6.572, 5.63], [1.819, 4.564, 6.356], [8.159, 0.261, 14.916], [4.248, 5.209, 7.65], [0.069, 1.125, 11.842], [1.027, 3.562, 10.44], [10.324, 4.249, 11.328], [1.174, 2.033, 11.027], [0.328, 7.123, 8.952], [8.022, 5.368, 12.515], [7.827, 1.708, 10.403], [3.361, 6.88, 10.832], [0.644, 3.569, 8.861], [4.739, 2.2, 7.706], [10.146, 8.079, 6.578], [4.772, 8.794, 6.967], [7.964, 6.803, 11.712], [6.522, 4.073, 8.041], [7.016, 1.912, 6.429], [3.622, 9.763, 9.146], [6.17, 6.789, 8.088], [5.846, 3.286, 12.365], [5.922, 2.996, 6.95], [5.887, 7.631, 6.714], [5.421, 1.878, 11.857], [8.675, 8.676, 7.062], [6.546, 0.831, 18.18], [8.685, 10.321, 7.111], [2.44, 4.342, 10.453], [0.257, 4.085, 6.253], [2.465, 3.141, 6.878], [0.289, 8.454, 14.098], [2.119, 8.528, 7.396], [7.323, 1.287, 8.877], [10.026, 3.853, 7.707], [3.101, 0.407, 6.81], [5.366, 3.873, 5.69], [3.961, 5.425, 14.078], [0.922, 7.451, 7.459], [8.764, 4.054, 11.806], [5.456, 5.223, 14.512], [9.201, 5.213, 8.107], [3.638, 5.306, 10.991], [5.057, 5.137, 10.077], [3.167, 1.871, 7.558], [7.318, 8.254, 6.224], [9.543, 2.631, 22.694], [8.188, 9.634, 24.155], [2.938, 6.13, 24.164], [8.188, 6.13, 24.156], [9.556, 6.129, 22.687], [6.887, 4.378, 23.793], [9.556, 9.632, 22.686], [9.274, 6.124, 20.554], [10.49, 9.521, 16.808], [9.429, 4.38, 18.642], [1.641, 7.88, 23.794], [6.893, 7.881, 23.786], [1.505, 6.074, 20.358], [8.13, 0.894, 22.204], [5.738, 2.632, 24.222], [0.082, 2.56, 18.731], [7.946, 7.961, 20.058], [2.88, 4.373, 22.213], [0.45, 6.175, 16.699], [1.634, 0.882, 23.801], [1.487, 2.713, 20.208], [5.197, 2.512, 16.648], [4.214, 7.831, 18.64], [6.802, 6.28, 20.091], [5.195, 9.621, 18.93], [0.486, 2.631, 24.224], [5.409, 4.378, 22.409], [5.278, 2.701, 18.842], [2.704, 4.402, 20.083], [4.304, 6.131, 22.692], [0.16, 4.378, 22.411], [5.748, 6.136, 24.214], [9.294, 9.634, 20.515], [9.291, 2.628, 20.513], [2.892, 7.883, 22.21], [5.408, 0.885, 22.41], [4.292, 2.632, 22.701], [1.554, 9.636, 20.362], [2.618, 0.908, 20.105], [4.044, 6.085, 20.53], [5.749, 9.629, 24.216], [4.622, 9.958, 16.487], [5.419, 7.882, 22.398], [4.024, 2.709, 20.532], [6.887, 0.883, 23.793], [6.749, 2.483, 20.264], [4.303, 9.632, 22.694], [0.133, 9.671, 18.876], [2.93, 2.634, 24.182], [2.693, 7.845, 20.089], [8.131, 4.372, 22.205], [7.982, 4.348, 20.061], [0.497, 6.134, 24.218], [1.3, 7.88, 18.601], [2.937, 9.634, 24.166], [4.071, 4.392, 18.553], [0.16, 0.885, 22.41], [2.879, 0.894, 22.215], [5.362, 5.98, 18.739], [4.018, 9.579, 20.566], [1.635, 4.378, 23.8], [8.18, 2.632, 24.173], [6.715, 9.7, 20.298], [0.17, 7.881, 22.401], [9.304, 0.928, 18.609], [8.143, 7.883, 22.2], [7.949, 0.885, 20.091], [0.082, 6.153, 18.92], [6.785, 8.425, 18.192], [0.496, 9.628, 24.217], [5.675, 8.068, 15.171], [8.418, 3.643, 15.572], [6.57, 4.268, 18.635], [7.425, 9.877, 16.071], [3.78, 8.57, 15.005], [9.85, 2.826, 14.782], [3.026, 4.739, 15.29], [9.358, 1.099, 15.515], [1.403, 4.574, 16.222], [4.111, 0.88, 18.75], [4.5, 1.226, 13.046], [1.479, 4.479, 18.279], [6.85, 1.304, 14.724], [9.312, 7.796, 18.601], [3.483, 6.989, 14.049], [4.576, 9.103, 12.852], [6.344, 6.223, 16.981], [8.576, 9.932, 13.612], [5.882, 0.84, 16.401], [2.792, 10.091, 14.239], [7.089, 7.792, 16.386], [0.463, 4.438, 14.602], [8.835, 7.506, 15.726], [6.75, 3.668, 14.244], [0.552, 2.866, 16.538], [0.204, 9.99, 11.986], [0.282, 8.008, 15.92], [4.776, 8.3, 10.944]]}, "run_times": ["melt and quench of 2 cells with the learned potential PET-MAD, 64 runs (170 atoms): 3,289 to 6,056 s each on 4 vCPUs (AMD EPYC, Intel Xeon).", "r²SCAN relaxation, 127 runs (170 atoms): 133 to 1,243 s each on 16 vCPUs (AMD EPYC, Intel Xeon).", "HSE06 single point, 4 runs (170 atoms): 658 to 1,104 s each on 16 vCPUs (AMD EPYC, Intel Xeon)."]}